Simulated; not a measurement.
{"subject": "A step of wet etching: the Ge–Si bond of Ge(SiH₃)(OH)₂–SiH₃, attacked in water by H₂O₂, as an oxidant, with 3 further water molecules", "context": "The cluster is a free molecule that stands for one site of SiGe, with no lattice to hold it. The etchant is met in peroxide baths. Clusters and etchants are crossed systematically, so this needn't be a workable etch, and one step's rate isn't a film's etch rate.", "cluster_smiles": "[OH][Ge:1]([OH])([SiH3])[SiH3:2]", "etchant_smiles": "[OH:3][OH:4]", "numbered_atoms": "1 is the centre, 2 leaves it, and 3 or an atom like it attacks, and parts from 4. Protons on N, O, S and halogens are free to move, so the names are of the starting forms.", "total_charge": 0, "method": {"search": "A learned potential (OrbMol-v2), with a correction for the solvent that we fitted to DFT, searched at random for the complexes, intermediates and saddles, with protons passing directly or by way of the other molecules. It kept only paths on which the named etchant breaks the named bond, though a water may bind the centre too, and which leave the cluster's other bonds whole. So an attack by another of the molecules, on another bond or on a capping group may be faster. Most of that search ran on a quicker network that we taught to copy the potential, which then refined the lowest. All structures are closed shells, so no path by way of radicals, or of the solid's own electrons and holes, was searched.", "structures_and_vibrations": "B3LYP-D4 in PySCF, in a C-PCM continuum of water with SMD's radii (but at least 2 Å for metals), then converged the lowest candidates, followed each saddle downhill to both its ends by relaxations in short steps, and gave the vibrations, by differences of its forces. Its basis is def2-SVP on H to F, and def2-TZVP on heavier atoms without the main groups' f functions, with diffuse functions on N, chalcogens and halogens. Every structure, vibration and energy here is from DFT or beyond. ", "energies": "Final energies are single points by PySCF, in the def2-TZVPD basis with density fitting, in SMD's continuum of water at 25 °C, with SMD18's radii for Br and I and at least 2 Å for each metal. Elements past Kr have def2's scalar-relativistic core potentials, and there is no other relativity, no spin–orbit coupling and no counterpoise correction. The second continuum is C-PCM, with 1.2 times the van der Waals radii (1.32 Å for H, and at least 2.4 Å for metals) and no surface tensions. The values in a vacuum are on the same structures. There most ions with two or more negative charges don't bind their last electrons, which only the basis holds in. CCSD(T) is a composite estimate of its basis limit in a vacuum, with ωB97M-V's solvation energy added: Hartree–Fock in quadruple zeta, MP2's correlation extrapolated from triple and quadruple zeta (both by PySCF), and Psi4's DLPNO-CCSD(T) less its local MP2 in triple zeta, with its normal cut-offs, but for a tight one on pairs and looser ones on triples. The bases are jun-cc-pV(n+d)Z for H, B to F and Al to Cl, cc-pwCVnZ for the d block, and aug-cc-pwCVnZ less its highest diffuse shell for the heavier p block, with core potentials from Cu on. The d block's outer cores and the heavier p block's d shells are correlated, and other cores are frozen. On 14 small reactions of ours, the local approximation was 0.014 eV (0.6% of their mean size) from canonical CCSD(T) on average, and at most 0.04 eV (3%), and bound every complex a little too weakly.", "charges_and_bond_orders": "Charges, Wiberg's bond orders (both in intrinsic atomic orbitals) and frontier levels are ωB97M-V's in SMD. Atoms are numbered by their lines in that point's own structure, and angles are in degrees.", "free_energies": "A free energy adds to each method's energy the zero-point and thermal terms of a rigid rotor and harmonic oscillator, with Grimme's free-rotor entropy for soft modes, at 1 mol/L. Each state is the lowest arrangement that was found for it, with no symmetry number or entropy of conformers, so values are for one bond. Changes of conformer and of hydrogen bonds, the moves of protons away from an intermediate's centre or within the reactants' and products' complexes, and a metal's uptake of water are all taken to be fast.", "barriers_and_rates": "The barrier is the largest rise in free energy along the path, from the separate reactants, their complex, or any intermediate that is reached before that rise's top. B3LYP-D4, with estimated thermal terms, judges which minima off the path are so reached. But where such a minimum seemed deep enough to raise the barrier, and its way in lay within about 30 kJ/mol of that top, ωB97M-V at 25 °C settles it for all methods. Every method's barrier is along the path that is lowest by ωB97M-V, which needn't be its own lowest. Rates are Eyring's, with no tunnelling or recrossing. The continuum is that of pure water at 25 °C at every temperature, which is a rough stand-in for a hot or concentrated bath, and its own entropy is counted in the energy. Bringing molecules together costs a gas's entropy here, so a barrier from the separate reactants probably grows too fast with temperature, by roughly 15 kJ/mol in 100 K, and these rates give no reliable activation energy."}, "known_errors": "These calculations missed their check against measurements, in every method. On 31 measured rates of molecules in water, ωB97M-V's barriers are 13 kJ/mol (17%) off on average, which is over a hundredfold in rate. It orders 49 of 53 clearly different pairs of molecules' rates rightly, but its differences are about as far off as the measured ones are large. Against 19 etch rates of Si, Ge and their compounds, each taken as one site's barrier, it's 27 kJ/mol (30%) off, and orders only 16 of 21 clear pairs rightly, so it doesn't predict selectivities. Its 22 activation energies are 30 kJ/mol (51%) too low on average. No molecule tested an oxidation, fluoride's attack on Si, or any bond of Si or Ge but Si–O, and nothing tested HfO₂, ZrO₂, a low-k film or any III–V compound but AlN. For bonds of Ge, ωB97M-V rightly makes SiGe slower than Si in TMAH, but with a barrier 40 kJ/mol (46%) too high. That of Ge in H₂O₂ is 57 (83%) too high, which wrongly makes it slower than Si there, though it really etches far faster. In our oxidations by peroxides, ωB97M-V is on average 14 kJ/mol (about 12% of the barrier) above CCSD(T) at 100 highest saddles whose O–O is over 1.7 Å, by up to 49, but on average level with it at 292 shorter ones. So a barrier with a long O–O is probably too high, and its choice between two mechanisms with unlike O–O lengths is unreliable. The products' complex is the lowest oxidised form that was found, which may lie further steps beyond the last saddle. In our own tests, three new searches in place of the one, with an earlier and less thorough way of following them up, moved 102 barriers by 4 kJ/mol (6%) on average, 13 of them by over 10, and by at most 26. Converging and vibrating the structures again in a triple-zeta basis on every atom moved 21 smaller cases' barriers by 1.2 kJ/mol (1.4%) on average, and by at most 4. The forces leave out the grid's response. Adding it, on a finer grid, moved 34 structures' free energies by 0.3 kJ/mol on average (0.4% of a typical barrier), and by at most 3.", "separate_reactants": {"about": "The zero of every level is the cluster alone at 1 mol/L, and the etchant together with its waters at 1 mol/L, each in the continuum.", "cluster": {"centre": "Ge2", "centre's_charge": 0.85, "centre's_neighbours": [{"atoms": "Ge2–Si5", "group": "SiH₃, which leaves", "length_ang": 2.409, "bond_order": 0.93, "charge": 0.41}, {"atoms": "Ge2–O1", "group": "OH", "length_ang": 1.83, "bond_order": 0.74, "charge": -0.89, "hydrogen_bonds_accepted": 0, "angle_from_the_leaving_atom": 109}, {"atoms": "Ge2–O3", "group": "OH", "length_ang": 1.83, "bond_order": 0.74, "charge": -0.89, "hydrogen_bonds_accepted": 0, "angle_from_the_leaving_atom": 110}, {"atoms": "Ge2–Si4", "group": "SiH₃", "length_ang": 2.398, "bond_order": 0.96, "charge": 0.44, "angle_from_the_leaving_atom": 123}], "highest_filled_eV": -9.511, "lowest_empty_eV": 0.824}, "etchant_with_its_waters": {"molecules": "H₂O₂ + 3 H₂O", "highest_filled_eV": -10.452}}, "mechanism": "oxidation in several steps", "lowest_path_found": [{"point": "the reactants' complex", "molecules": "GeSi₂H₈O₂ + H₂O₂ + 3 H₂O", "free_energy_at_25_C_kJ_per_mol": {"ωB97M-V": 18.1, "PBE0-D3(BJ)": 13.0, "r²SCAN-D4": 10.1, "LC-ωPBE-D3(BJ)": 20.2, "CCSD(T)": 21.5, "ωB97M-V in C-PCM": 14.8}, "energy_without_thermal_terms_by_ωB97M-V_kJ_per_mol": -47.6, "centre": "Ge2", "centre's_charge": 0.82, "centre's_neighbours": [{"atoms": "Ge2–Si5", "group": "SiH₃, which leaves", "length_ang": 2.405, "bond_order": 0.95, "charge": 0.43}, {"atoms": "Ge2–O1", "group": "OH", "length_ang": 1.838, "bond_order": 0.72, "charge": -0.85, "hydrogen_bonds_accepted": 1, "angle_from_the_leaving_atom": 105}, {"atoms": "Ge2–O3", "group": "OH", "length_ang": 1.831, "bond_order": 0.75, "charge": -0.85, "hydrogen_bonds_accepted": 1, "angle_from_the_leaving_atom": 111}, {"atoms": "Ge2–Si4", "group": "SiH₃", "length_ang": 2.403, "bond_order": 0.94, "charge": 0.43, "angle_from_the_leaving_atom": 124}]}, {"point": "saddle 1", "what": "Between the two ends of its descents, Si5–O7 forms, H12 moves from O9 to O3 and H20 moves from O7 to O9.", "unstable_mode_per_cm": "693i", "that_mode_mostly_changes": ["O3–H12", "O9–H12"], "free_energy_at_25_C_kJ_per_mol": {"ωB97M-V": 84.9, "PBE0-D3(BJ)": 75.5, "r²SCAN-D4": 64.6, "LC-ωPBE-D3(BJ)": 89.4, "CCSD(T)": 98.0, "ωB97M-V in C-PCM": 86.0}, "energy_without_thermal_terms_by_ωB97M-V_kJ_per_mol": 22.8, "centre": "Ge2", "centre's_charge": 0.76, "centre's_neighbours": [{"atoms": "Ge2–Si5", "group": "SiH₃(O), which leaves", "length_ang": 2.422, "bond_order": 0.88, "charge": 0.58}, {"atoms": "Ge2–O1", "group": "OH", "length_ang": 1.84, "bond_order": 0.75, "charge": -0.83, "hydrogen_bonds_accepted": 1, "angle_from_the_leaving_atom": 103}, {"atoms": "Ge2–O3", "group": "OH", "length_ang": 1.91, "bond_order": 0.59, "charge": -0.77, "hydrogen_bonds_accepted": 1, "angle_from_the_leaving_atom": 115}, {"atoms": "Ge2–Si4", "group": "SiH₃", "length_ang": 2.416, "bond_order": 0.95, "charge": 0.43, "angle_from_the_leaving_atom": 126}], "other_changing_bonds": [{"atoms": "O3–H12", "length_ang": 1.236, "bond_order": 0.4}, {"atoms": "Si5–O7", "length_ang": 1.942, "bond_order": 0.34}, {"atoms": "O7–H20", "length_ang": 1.633, "bond_order": 0.15}, {"atoms": "O9–H12", "length_ang": 1.192, "bond_order": 0.44}]}, {"point": "intermediate 1", "what": "an intermediate with the bond whole", "molecules": "GeSi₂H₁₀O₄ + 3 H₂O", "free_energy_at_25_C_kJ_per_mol": {"ωB97M-V": 79.2, "PBE0-D3(BJ)": 79.2, "r²SCAN-D4": 62.8, "LC-ωPBE-D3(BJ)": 104.2, "CCSD(T)": 83.3, "ωB97M-V in C-PCM": 77.8}, "energy_without_thermal_terms_by_ωB97M-V_kJ_per_mol": 17.2, "centre": "Ge2", "centre's_charge": 0.6, "centre's_neighbours": [{"atoms": "Ge2–Si5", "group": "SiH₃(O), which leaves", "length_ang": 2.746, "bond_order": 0.45, "charge": 0.81}, {"atoms": "Ge2–O1", "group": "OH", "length_ang": 1.846, "bond_order": 0.78, "charge": -0.89, "hydrogen_bonds_accepted": 0, "angle_from_the_leaving_atom": 117}, {"atoms": "Ge2–O3", "group": "OH₂", "length_ang": 2.05, "bond_order": 0.46, "charge": -0.7, "hydrogen_bonds_accepted": 0, "angle_from_the_leaving_atom": 118}, {"atoms": "Ge2–Si4", "group": "SiH₃", "length_ang": 2.445, "bond_order": 0.95, "charge": 0.38, "angle_from_the_leaving_atom": 128}]}, {"point": "saddle 2", "what": "Between the two ends of its descents, Ge2–Si5 breaks.", "unstable_mode_per_cm": "81i", "that_mode_mostly_changes": ["Ge2–Si5", "Si5–O7"], "free_energy_at_25_C_kJ_per_mol": {"ωB97M-V": 80.4, "PBE0-D3(BJ)": 79.8, "r²SCAN-D4": 68.3, "LC-ωPBE-D3(BJ)": 97.4, "CCSD(T)": 90.0, "ωB97M-V in C-PCM": 77.8}, "energy_without_thermal_terms_by_ωB97M-V_kJ_per_mol": 18.0, "centre": "Ge2", "centre's_charge": 0.64, "centre's_neighbours": [{"atoms": "Ge2–Si5", "group": "SiH₃(O), which leaves", "length_ang": 2.593, "bond_order": 0.63, "charge": 0.73}, {"atoms": "Ge2–O1", "group": "OH", "length_ang": 1.866, "bond_order": 0.72, "charge": -0.84, "hydrogen_bonds_accepted": 1, "angle_from_the_leaving_atom": 108}, {"atoms": "Ge2–O3", "group": "OH₂", "length_ang": 2.0, "bond_order": 0.51, "charge": -0.69, "hydrogen_bonds_accepted": 0, "angle_from_the_leaving_atom": 107}, {"atoms": "Ge2–Si4", "group": "SiH₃", "length_ang": 2.431, "bond_order": 0.95, "charge": 0.41, "angle_from_the_leaving_atom": 143}], "other_changing_bonds": [{"atoms": "Si5–O7", "length_ang": 1.801, "bond_order": 0.52}]}, {"point": "intermediate 2", "what": "an intermediate with the bond broken and nothing in its place", "molecules": "GeSiH₆O₂ + SiH₄O₂ + 3 H₂O", "free_energy_at_25_C_kJ_per_mol": {"ωB97M-V": 27.6, "PBE0-D3(BJ)": 41.3, "r²SCAN-D4": 32.9, "LC-ωPBE-D3(BJ)": 61.3, "CCSD(T)": 33.4, "ωB97M-V in C-PCM": 20.6}, "energy_without_thermal_terms_by_ωB97M-V_kJ_per_mol": -32.4, "centre": "Ge2", "centre's_charge": 0.39, "centre's_neighbours": [{"atoms": "Ge2–Si5", "group": "SiH₃(O), which leaves", "length_ang": 5.553, "bond_order": 0, "charge": 1.02}, {"atoms": "Ge2–O1", "group": "OH", "length_ang": 1.908, "bond_order": 0.71, "charge": -0.83, "hydrogen_bonds_accepted": 1, "angle_from_the_leaving_atom": 32}, {"atoms": "Ge2–O3", "group": "OH₂", "length_ang": 2.104, "bond_order": 0.46, "charge": -0.7, "hydrogen_bonds_accepted": 0, "angle_from_the_leaving_atom": 63}, {"atoms": "Ge2–Si4", "group": "SiH₃", "length_ang": 2.5, "bond_order": 0.99, "charge": 0.32, "angle_from_the_leaving_atom": 94}]}, {"point": "saddle 3", "what": "Between the two ends of its descents, Ge2–O6 forms, O6–O7 breaks, H24 moves from O3 to O10 and H26 moves from O10 to O7.", "unstable_mode_per_cm": "318i", "that_mode_mostly_changes": ["O6–O7", "Ge2–O6"], "free_energy_at_25_C_kJ_per_mol": {"ωB97M-V": 66.4, "PBE0-D3(BJ)": 72.0, "r²SCAN-D4": 42.8, "LC-ωPBE-D3(BJ)": 110.6, "CCSD(T)": 63.6, "ωB97M-V in C-PCM": 55.5}, "energy_without_thermal_terms_by_ωB97M-V_kJ_per_mol": 15.2, "centre": "Ge2", "centre's_charge": 0.45, "centre's_neighbours": [{"atoms": "Ge2–Si5", "group": "SiH₃(O), which leaves", "length_ang": 5.034, "bond_order": 0, "charge": 1.02}, {"atoms": "Ge2–O1", "group": "OH", "length_ang": 1.9, "bond_order": 0.71, "charge": -0.85, "hydrogen_bonds_accepted": 1, "angle_from_the_leaving_atom": 120}, {"atoms": "Ge2–O3", "group": "OH₂", "length_ang": 2.076, "bond_order": 0.47, "charge": -0.7, "hydrogen_bonds_accepted": 0, "angle_from_the_leaving_atom": 71}, {"atoms": "Ge2–Si4", "group": "SiH₃", "length_ang": 2.502, "bond_order": 0.95, "charge": 0.32, "angle_from_the_leaving_atom": 142}, {"atoms": "Ge2–O6", "group": "OH(O)", "length_ang": 2.649, "bond_order": 0.14, "charge": -0.4, "hydrogen_bonds_accepted": 0, "angle_from_the_leaving_atom": 15}], "other_changing_bonds": [{"atoms": "O6–O7", "length_ang": 1.579, "bond_order": 0.89}], "other_imaginary_modes_counted_as_real_per_cm": ["4i"]}, {"point": "the products' complex", "molecules": "GeSi₂H₈O₃ + 4 H₂O", "free_energy_at_25_C_kJ_per_mol": {"ωB97M-V": -441.3, "PBE0-D3(BJ)": -425.3, "r²SCAN-D4": -438.1, "LC-ωPBE-D3(BJ)": -435.4, "CCSD(T)": -446.3, "ωB97M-V in C-PCM": -443.8}, "energy_without_thermal_terms_by_ωB97M-V_kJ_per_mol": -501.9, "centre": "Ge2", "centre's_charge": 1.31, "centre's_neighbours": [{"atoms": "Ge2–Si5", "group": "SiH₃(O), which leaves", "length_ang": 3.205, "bond_order": 0, "charge": 1.02}, {"atoms": "Ge2–O1", "group": "OH", "length_ang": 1.78, "bond_order": 0.83, "charge": -0.88, "hydrogen_bonds_accepted": 0}, {"atoms": "Ge2–O3", "group": "OH", "length_ang": 1.798, "bond_order": 0.76, "charge": -0.85, "hydrogen_bonds_accepted": 1}, {"atoms": "Ge2–Si4", "group": "SiH₃", "length_ang": 2.39, "bond_order": 0.92, "charge": 0.44}, {"atoms": "Ge2–O7", "group": "O(Si)", "length_ang": 1.824, "bond_order": 0.66, "charge": -0.97, "hydrogen_bonds_accepted": 1}]}], "barrier": {"at_25_C_kJ_per_mol": {"ωB97M-V": 84.9, "PBE0-D3(BJ)": 79.8, "r²SCAN-D4": 68.3, "LC-ωPBE-D3(BJ)": 110.6, "CCSD(T)": 98.0, "ωB97M-V in C-PCM": 86.0}, "range_over_the_methods_kJ_per_mol": 42.3, "that_range_as_percent_of_ωB97M-V's_barrier": 50, "by_ωB97M-V_it_runs": "from the separate reactants to saddle 1", "its_parts_by_ωB97M-V_kJ_per_mol": {"energy_in_a_vacuum": -45.7, "the_continuum": 68.5, "zero_point_energy": 2.1, "thermal_enthalpy": -5.6, "minus_T_times_entropy": 65.5}, "the_same_rise_by_the_structures'_B3LYP-D4_kJ_per_mol": 81.4}, "rates": [{"celsius": 25, "barrier_by_ωB97M-V_kJ_per_mol": 84.9, "log10_of_the_rate_per_second_with_1_mol_per_L_of_etchant": {"ωB97M-V": -2.1, "PBE0-D3(BJ)": -1.2, "r²SCAN-D4": 0.8, "LC-ωPBE-D3(BJ)": -6.6, "CCSD(T)": -4.4, "ωB97M-V in C-PCM": -2.3}, "log10_of_the_dilute_rate_constant_from_the_separate_reactants_by_ωB97M-V_L_per_mol_s": -2.1}, {"celsius": 80, "barrier_by_ωB97M-V_kJ_per_mol": 97.1, "log10_of_the_rate_per_second_with_1_mol_per_L_of_etchant": {"ωB97M-V": -1.5, "PBE0-D3(BJ)": -0.6, "r²SCAN-D4": 1.1, "LC-ωPBE-D3(BJ)": -4.9, "CCSD(T)": -3.4, "ωB97M-V in C-PCM": -1.7}}], "another_path": {"mechanism": "oxidation in several steps", "points": ["the reactants' complex", {"point": "saddle 4", "what": "Between the two ends of its descents, Si5–O7 forms, H22 moves from O10 to O8 and H25 moves from O7 to O10.", "unstable_mode_per_cm": "571i", "that_mode_mostly_changes": ["O8–H22", "O10–H22"], "free_energy_at_25_C_kJ_per_mol": {"ωB97M-V": 82.3, "PBE0-D3(BJ)": 70.4, "r²SCAN-D4": 59.5, "LC-ωPBE-D3(BJ)": 84.0, "CCSD(T)": 94.5, "ωB97M-V in C-PCM": 79.7}, "energy_without_thermal_terms_by_ωB97M-V_kJ_per_mol": 20.4, "centre": "Ge2", "centre's_charge": 0.76, "centre's_neighbours": [{"atoms": "Ge2–Si5", "group": "SiH₃(O), which leaves", "length_ang": 2.419, "bond_order": 0.88, "charge": 0.59}, {"atoms": "Ge2–O1", "group": "OH", "length_ang": 1.848, "bond_order": 0.73, "charge": -0.83, "hydrogen_bonds_accepted": 1, "angle_from_the_leaving_atom": 107}, {"atoms": "Ge2–O3", "group": "OH", "length_ang": 1.873, "bond_order": 0.66, "charge": -0.81, "hydrogen_bonds_accepted": 2, "angle_from_the_leaving_atom": 109}, {"atoms": "Ge2–Si4", "group": "SiH₃", "length_ang": 2.419, "bond_order": 0.95, "charge": 0.41, "angle_from_the_leaving_atom": 123}], "other_changing_bonds": [{"atoms": "Si5–O7", "length_ang": 1.952, "bond_order": 0.33}, {"atoms": "O7–H25", "length_ang": 1.446, "bond_order": 0.24}, {"atoms": "O8–H22", "length_ang": 1.249, "bond_order": 0.39}, {"atoms": "O10–H22", "length_ang": 1.172, "bond_order": 0.46}, {"atoms": "O10–H25", "length_ang": 1.056, "bond_order": 0.6}]}, {"point": "intermediate 3", "what": "an intermediate with the bond whole", "molecules": "GeSi₂H₉O₄⁻ + H₃O⁺ + 2 H₂O", "free_energy_at_25_C_kJ_per_mol": {"ωB97M-V": 56.1, "PBE0-D3(BJ)": 52.7, "r²SCAN-D4": 44.2, "LC-ωPBE-D3(BJ)": 72.5, "CCSD(T)": 67.4, "ωB97M-V in C-PCM": 53.7}, "energy_without_thermal_terms_by_ωB97M-V_kJ_per_mol": -3.0, "centre": "Ge2", "centre's_charge": 0.56, "centre's_neighbours": [{"atoms": "Ge2–Si5", "group": "SiH₃(O), which leaves", "length_ang": 2.763, "bond_order": 0.49, "charge": 0.81}, {"atoms": "Ge2–O1", "group": "OH", "length_ang": 1.944, "bond_order": 0.61, "charge": -0.8, "hydrogen_bonds_accepted": 1, "angle_from_the_leaving_atom": 101}, {"atoms": "Ge2–O3", "group": "OH", "length_ang": 1.902, "bond_order": 0.68, "charge": -0.85, "hydrogen_bonds_accepted": 1, "angle_from_the_leaving_atom": 108}, {"atoms": "Ge2–Si4", "group": "SiH₃", "length_ang": 2.461, "bond_order": 0.95, "charge": 0.35, "angle_from_the_leaving_atom": 144}]}, {"point": "saddle 5", "what": "Between the two ends of its descents, H20 moves from O9 to O1 and H23 moves from O8 to O9.", "unstable_mode_per_cm": "583i", "that_mode_mostly_changes": ["O9–H20", "O1–H20"], "free_energy_at_25_C_kJ_per_mol": {"ωB97M-V": 86.5, "PBE0-D3(BJ)": 78.6, "r²SCAN-D4": 67.5, "LC-ωPBE-D3(BJ)": 92.9, "CCSD(T)": 98.7, "ωB97M-V in C-PCM": 86.6}, "energy_without_thermal_terms_by_ωB97M-V_kJ_per_mol": 28.0, "centre": "Ge2", "centre's_charge": 0.72, "centre's_neighbours": [{"atoms": "Ge2–Si5", "group": "SiH₃(O), which leaves", "length_ang": 2.445, "bond_order": 0.83, "charge": 0.64}, {"atoms": "Ge2–O1", "group": "OH₂", "length_ang": 1.923, "bond_order": 0.6, "charge": -0.72, "hydrogen_bonds_accepted": 0, "angle_from_the_leaving_atom": 105}, {"atoms": "Ge2–O3", "group": "OH", "length_ang": 1.856, "bond_order": 0.71, "charge": -0.82, "hydrogen_bonds_accepted": 2, "angle_from_the_leaving_atom": 110}, {"atoms": "Ge2–Si4", "group": "SiH₃", "length_ang": 2.423, "bond_order": 0.95, "charge": 0.43, "angle_from_the_leaving_atom": 127}], "other_changing_bonds": [{"atoms": "O1–H20", "length_ang": 1.195, "bond_order": 0.43}, {"atoms": "O8–H23", "length_ang": 1.549, "bond_order": 0.19}, {"atoms": "O9–H20", "length_ang": 1.221, "bond_order": 0.41}, {"atoms": "O9–H23", "length_ang": 1.027, "bond_order": 0.65}]}, "intermediate 1", {"point": "saddle 6", "what": "Between the two ends of its descents, Ge2–O7 forms, Ge2–Si5 breaks, O6–O7 breaks, H12 moves from O3 to O8 and H21 moves from O8 to O6.", "unstable_mode_per_cm": "384i", "that_mode_mostly_changes": ["O6–O7", "Ge2–O7"], "free_energy_at_25_C_kJ_per_mol": {"ωB97M-V": 92.1, "PBE0-D3(BJ)": 84.3, "r²SCAN-D4": 50.8, "LC-ωPBE-D3(BJ)": 126.1, "CCSD(T)": 86.3, "ωB97M-V in C-PCM": 90.3}, "energy_without_thermal_terms_by_ωB97M-V_kJ_per_mol": 34.5, "centre": "Ge2", "centre's_charge": 0.64, "centre's_neighbours": [{"atoms": "Ge2–Si5", "group": "SiH₃(O), which leaves", "length_ang": 2.778, "bond_order": 0.38, "charge": 0.83}, {"atoms": "Ge2–O1", "group": "OH", "length_ang": 1.839, "bond_order": 0.79, "charge": -0.89, "hydrogen_bonds_accepted": 0, "angle_from_the_leaving_atom": 117}, {"atoms": "Ge2–O3", "group": "OH₂", "length_ang": 2.03, "bond_order": 0.47, "charge": -0.7, "hydrogen_bonds_accepted": 0, "angle_from_the_leaving_atom": 118}, {"atoms": "Ge2–Si4", "group": "SiH₃", "length_ang": 2.447, "bond_order": 0.94, "charge": 0.38, "angle_from_the_leaving_atom": 125}, {"atoms": "Ge2–O7", "group": "O(O)(Si)", "length_ang": 2.662, "bond_order": 0.15, "charge": -0.56, "hydrogen_bonds_accepted": 2, "angle_from_the_leaving_atom": 37}], "other_changing_bonds": [{"atoms": "O6–O7", "length_ang": 1.619, "bond_order": 0.84}]}, "the products' complex"], "barrier_at_25_C_kJ_per_mol": {"ωB97M-V": 92.1, "PBE0-D3(BJ)": 84.3, "r²SCAN-D4": 67.5, "LC-ωPBE-D3(BJ)": 126.1, "CCSD(T)": 98.7, "ωB97M-V in C-PCM": 90.3}}, "a_third_path": {"mechanism": "oxidation in several steps", "points": ["the reactants' complex", "saddle 1", "intermediate 1", "saddle 6", "the products' complex"], "barrier_at_25_C_kJ_per_mol": {"ωB97M-V": 92.1, "PBE0-D3(BJ)": 84.3, "r²SCAN-D4": 64.6, "LC-ωPBE-D3(BJ)": 126.1, "CCSD(T)": 98.0, "ωB97M-V in C-PCM": 90.3}}, "net_reaction": {"about": "That bond's reaction with the neutral reagent, between separate molecules in the continuum with no explicit water, each at 1 mol/L but for water, which is pure. The path's own products may differ from these, as by taking up water. Against eight measured equilibria, ωB97M-V's net reactions are 28 kJ/mol (109%) too favourable for the four in which HF replaces a borate's OH, and 6 (47%) off on average for the rest.", "smiles": "OO + [OH][Ge]([OH])([SiH3])[SiH3] >> O + [OH][Ge]([OH])([SiH3])[O][SiH3]", "free_energy_at_25_C_kJ_per_mol": {"ωB97M-V": -456.6, "PBE0-D3(BJ)": -434.8, "r²SCAN-D4": -448.8, "LC-ωPBE-D3(BJ)": -449.6, "CCSD(T)": -465.3, "ωB97M-V in C-PCM": -457.1}, "energy_without_thermal_terms_by_ωB97M-V_kJ_per_mol": -472.5}, "other_saddles_or_held_points": {"about": "These are the structures' own B3LYP-D4 energies, with no thermal terms, above the reactants' complex. None is on the paths above.", "list": [{"between": ["intermediate 3", "an intermediate with the bond broken and nothing in its place"], "is_a_saddle": true, "energy_kJ_per_mol": 77.8, "changing_bonds_ang": ["Ge–Si 2.78"]}, {"between": ["the reactants' complex", "an adduct"], "is_a_saddle": true, "energy_kJ_per_mol": 79.1, "changing_bonds_ang": ["Ge–O 2.13", "O–H 1.50", "O–H 1.49", "O–H 1.04", "O–H 1.16", "O–H 1.04", "O–H 1.27"]}, {"between": ["an adduct", "an adduct"], "is_a_saddle": true, "energy_kJ_per_mol": 79.8, "changing_bonds_ang": ["O–H 1.29", "O–H 1.14"]}, {"between": ["intermediate 1", "an adduct"], "is_a_saddle": true, "energy_kJ_per_mol": 88.9, "changing_bonds_ang": ["Ge–O 2.84", "Si–O 2.45"]}, {"between": ["intermediate 3", "a side reaction's product"], "is_a_saddle": true, "energy_kJ_per_mol": 120.1, "changing_bonds_ang": ["Ge–O 2.77", "Si–H 1.64", "O–O 1.76", "O–H 1.67"]}]}, "starts_in_the_search": 8494, "series": ["Ge–SiH₃, with OH or SiH₃ on the centre, in which what changes is the number of SiH₃ groups on the centre", "Ge(SiH₃)–SiH₃, with H or OH on the centre, in which what changes is the number of OH groups on the centre", "Ge(SiH₃)–SiH₃, with OH or F on the centre, in which what changes is the number of F groups on the centre", "M(OH)₂ with two M′H₃ groups, one of which leaves, in which what changes is the elements M and M′", "Ge(SiH₃)(OH)₂–SiH₃ with each etchant"], "structures_ang": {"the separate cluster": ["O -0.869 -1.745 0.795", "Ge -0.064 -0.153 0.389", "O 0.074 0.758 1.970", "Si 2.197 -0.765 -0.128", "Si -1.464 1.079 -1.136", "H -1.830 -1.659 0.901", "H -0.764 1.171 2.234", "H 2.761 -1.532 1.010", "H 2.994 0.466 -0.354", "H 2.204 -1.599 -1.355", "H -0.835 2.392 -1.423", "H -1.609 0.303 -2.392", "H -2.795 1.282 -0.510"], "the reactants' complex": ["O 1.011 0.989 0.088", "Ge 1.241 -0.834 0.114", "O -0.403 -1.443 0.640", "Si 2.670 -1.413 1.957", "Si 1.704 -1.434 -2.169", "O -1.286 0.144 2.637", "O -0.733 1.427 2.278", "O -2.142 -0.960 -1.416", "O -2.597 2.380 0.612", "O -1.091 1.578 -1.532", "H 0.544 1.253 0.914", "H -1.067 -1.348 -0.092", "H 2.088 -0.841 3.197", "H 2.757 -2.890 2.072", "H 4.021 -0.847 1.722", "H 1.601 -2.908 -2.299", "H 0.722 -0.770 -3.060", "H 3.079 -0.994 -2.509", "H -1.932 -1.477 -2.209", "H -0.974 -0.456 1.900", "H -1.805 -0.052 -1.604", "H -2.126 2.207 -0.240", "H -2.718 3.341 0.648", "H -1.457 1.830 1.714", "H -0.242 1.427 -1.040", "H -0.865 2.090 -2.323"], "saddle 1": ["O -1.946 0.493 1.332", "Ge -0.279 -0.209 0.991", "O 0.552 1.415 0.423", "Si 0.823 -0.674 3.090", "Si -0.700 -1.811 -0.777", "O 1.607 -0.773 -2.128", "O 0.155 -0.744 -2.157", "O -2.861 1.791 -0.911", "O -0.352 1.800 -1.787", "O 3.032 0.578 -0.167", "H -1.975 1.052 2.125", "H 0.120 1.704 -0.697", "H 0.280 -1.929 3.668", "H 0.599 0.451 4.033", "H 2.276 -0.832 2.831", "H -1.467 -2.645 0.276", "H 0.358 -2.838 -1.024", "H -1.888 -1.545 -1.646", "H 1.813 -1.709 -2.307", "H -0.191 0.852 -2.105", "H -3.456 1.191 -1.387", "H 1.527 1.247 0.292", "H -2.630 1.316 -0.073", "H -1.337 1.845 -1.596", "H 3.344 -0.019 0.531", "H 2.597 -0.007 -0.830"], "intermediate 1": ["O -0.782 -1.231 -1.755", "Ge -0.868 0.405 -0.903", "O 1.105 0.882 -1.188", "Si -1.671 1.729 -2.796", "Si -1.821 0.418 1.671", "O 0.214 -0.596 3.217", "O -0.189 -0.196 1.836", "O 1.778 1.735 1.227", "O 2.527 -1.325 -1.235", "O 0.693 -2.486 0.435", "H -0.441 -1.898 -1.130", "H 1.452 1.295 -0.340", "H -3.138 1.556 -2.984", "H -1.409 3.175 -2.560", "H -0.989 1.331 -4.059", "H -2.056 1.873 1.486", "H -2.905 -0.408 1.073", "H -2.104 0.248 3.153", "H -0.600 -0.411 3.734", "H 0.830 -3.257 1.006", "H 1.176 1.057 1.602", "H 2.668 1.472 1.507", "H 1.658 0.040 -1.299", "H 2.518 -1.790 -2.086", "H 0.407 -1.757 1.026", "H 1.946 -1.860 -0.639"], "saddle 2": ["O -1.313 0.332 -1.540", "Ge 0.106 -0.585 -0.748", "O 0.336 0.560 0.876", "Si 1.909 0.455 -2.006", "Si -0.795 -2.882 0.047", "O 1.759 -2.168 0.828", "O 0.532 -2.818 1.264", "O -0.189 3.089 0.727", "O -1.397 3.011 -1.679", "O -0.364 -0.797 3.034", "H -2.164 -0.074 -1.307", "H 0.093 1.549 0.847", "H 3.212 0.168 -1.351", "H 1.944 -0.093 -3.388", "H 1.725 1.929 -2.083", "H -2.120 -2.314 -0.436", "H -0.310 -3.717 -1.085", "H -1.392 -3.802 1.090", "H 1.946 -1.559 1.566", "H -0.648 3.171 -0.152", "H -0.817 3.291 -2.403", "H -0.834 3.391 1.386", "H -1.383 2.016 -1.702", "H 0.036 0.148 1.741", "H 0.205 -0.640 3.804", "H -0.076 -1.662 2.671"], "intermediate 2": ["O -0.321 -1.510 -0.530", "Ge -1.354 -0.791 -1.964", "O -1.179 1.200 -1.306", "Si 0.633 -0.579 -3.465", "Si 1.593 0.128 2.652", "O 1.991 -0.948 0.374", "O 1.753 0.350 0.985", "O -2.051 -1.535 1.704", "O -2.146 1.182 1.166", "O 1.241 2.219 -0.948", "H -0.907 -1.648 0.245", "H -0.257 1.586 -1.223", "H 1.932 -0.225 -2.816", "H 0.865 -1.876 -4.174", "H 0.414 0.433 -4.544", "H 0.444 -0.758 2.937", "H 2.839 -0.452 3.200", "H 1.365 1.506 3.141", "H 1.063 -1.165 -0.021", "H -3.050 1.512 1.282", "H -2.873 -2.050 1.675", "H -1.636 -1.762 2.552", "H -1.585 1.257 -0.390", "H -2.183 0.226 1.406", "H 1.544 1.589 -0.255", "H 1.863 2.109 -1.684"], "saddle 3": ["O -0.747 0.800 -2.024", "Ge 0.650 -0.318 -1.387", "O 0.551 0.361 0.572", "Si 2.466 1.312 -1.940", "Si -0.420 -4.177 1.662", "O -0.547 -2.303 -0.105", "O -1.468 -3.099 0.902", "O 0.640 2.980 0.838", "O -0.988 3.357 -1.283", "O -1.646 -0.452 1.886", "H -1.589 0.318 -2.025", "H 0.587 1.358 0.713", "H 3.617 1.187 -0.997", "H 3.002 0.987 -3.296", "H 2.075 2.751 -1.970", "H -1.286 -4.867 2.647", "H 0.136 -5.132 0.676", "H 0.673 -3.444 2.339", "H -0.874 -2.667 -0.952", "H 0.036 3.236 0.090", "H -0.593 3.896 -1.985", "H 0.195 3.281 1.645", "H -0.919 2.415 -1.606", "H -0.255 0.032 1.066", "H -1.564 -0.404 2.851", "H -1.732 -1.407 1.683"], "the products' complex": ["O 1.104 1.751 -1.339", "Ge 0.616 0.927 0.161", "O -1.158 1.175 0.313", "Si 1.928 1.531 2.065", "Si 1.556 -1.775 -1.284", "O -2.507 0.175 -1.834", "O 0.771 -0.864 -0.149", "O -1.967 0.024 2.627", "O -0.451 0.995 -3.438", "O -0.329 -2.108 2.096", "H 0.545 1.499 -2.124", "H -2.099 0.541 -1.010", "H 1.772 2.984 2.302", "H 3.337 1.185 1.768", "H 1.416 0.745 3.209", "H 0.907 -1.641 -2.612", "H 1.480 -3.186 -0.837", "H 2.977 -1.362 -1.401", "H -3.326 0.678 -1.958", "H -1.399 -0.782 2.533", "H -1.243 0.665 -2.942", "H -1.624 0.485 3.408", "H -0.052 0.200 -3.824", "H -1.500 0.812 1.176", "H -0.821 -2.899 1.828", "H 0.065 -1.757 1.265"], "saddle 4": ["O -1.225 -1.538 -0.839", "Ge 0.533 -1.064 -0.522", "O 0.643 0.668 -1.225", "Si 1.892 -2.464 -1.952", "Si 0.813 -0.967 1.879", "O 2.261 1.356 0.917", "O 1.187 0.947 1.801", "O -1.421 2.204 -0.524", "O -3.134 0.223 -0.069", "O -0.526 2.761 1.652", "H -1.388 -1.809 -1.757", "H 0.862 0.704 -2.170", "H 3.283 -1.943 -1.961", "H 1.351 -2.458 -3.336", "H 1.889 -3.852 -1.427", "H 2.223 -1.191 2.308", "H -0.244 -0.459 2.808", "H 0.385 -2.450 1.955", "H 1.828 1.314 0.031", "H -2.494 -0.481 -0.353", "H -0.660 1.663 -0.885", "H -1.014 2.527 0.612", "H -2.151 1.533 -0.382", "H -3.887 0.145 -0.675", "H 0.189 1.993 1.768", "H -1.194 2.637 2.347"], "intermediate 3": ["O 0.081 -1.381 1.289", "Ge 0.641 0.468 1.511", "O -1.077 1.246 1.757", "Si 1.361 0.298 3.858", "Si 1.504 1.060 -1.045", "O 1.364 0.604 -3.650", "O 2.053 1.454 -2.688", "O -0.093 -1.724 -2.907", "O -2.662 0.614 -0.301", "O -1.421 -1.622 -0.655", "H -0.349 -1.773 2.065", "H -1.501 1.021 2.599", "H 2.596 -0.529 3.979", "H 1.680 1.642 4.419", "H 0.327 -0.317 4.744", "H 1.895 -0.368 -1.002", "H 2.402 2.080 -0.460", "H 0.061 1.347 -1.210", "H 0.737 1.223 -4.068", "H -3.572 0.501 0.011", "H -0.692 -1.886 -3.653", "H -1.967 -0.761 -0.602", "H 0.407 -0.913 -3.149", "H -2.134 0.905 0.500", "H -0.740 -1.565 0.184", "H -0.901 -1.623 -1.524"], "saddle 5": ["O -1.207 -1.478 -0.940", "Ge 0.621 -1.023 -0.552", "O 0.712 0.684 -1.276", "Si 1.843 -2.518 -2.017", "Si 0.728 -0.914 1.888", "O 2.271 1.258 0.970", "O 1.119 0.915 1.787", "O -1.482 2.200 -0.545", "O -2.813 0.069 -0.018", "O -0.484 3.056 1.853", "H -1.405 -1.634 -1.879", "H 0.917 0.715 -2.224", "H 3.260 -2.079 -2.044", "H 1.271 -2.469 -3.386", "H 1.755 -3.899 -1.483", "H 2.092 -1.245 2.394", "H -0.352 -0.404 2.796", "H 0.212 -2.374 1.883", "H 1.876 1.325 0.071", "H -2.040 -0.742 -0.502", "H -0.677 1.731 -0.874", "H -1.195 2.591 0.320", "H -2.371 0.977 -0.210", "H -3.656 0.050 -0.500", "H 0.109 2.256 1.896", "H -1.101 2.954 2.593"], "saddle 6": ["O -0.765 -1.338 -1.705", "Ge -0.817 0.314 -0.898", "O 1.137 0.766 -1.215", "Si -1.666 1.636 -2.775", "Si -1.793 0.410 1.701", "O 0.470 -0.522 3.084", "O -0.155 -0.139 1.640", "O 1.861 1.789 1.108", "O 2.554 -1.429 -1.125", "O 0.677 -2.583 0.499", "H -0.421 -1.999 -1.075", "H 1.480 1.267 -0.414", "H -3.141 1.483 -2.894", "H -1.364 3.075 -2.546", "H -1.037 1.215 -4.056", "H -2.063 1.850 1.465", "H -2.875 -0.435 1.131", "H -1.976 0.250 3.188", "H -0.302 -0.386 3.666", "H 0.798 -3.335 1.099", "H 1.195 1.202 1.523", "H 1.563 2.691 1.304", "H 1.699 -0.080 -1.252", "H 2.581 -1.906 -1.969", "H 0.399 -1.828 1.059", "H 1.962 -1.965 -0.541"]}, "run_times": ["search by a learned potential (OrbMol-v2) plus a model of solvation (26 atoms): 947 s on 32 vCPUs (AMD EPYC).", "convergence of saddles, with the descents to their ends, by B3LYP-D4 in C-PCM water, in PySCF, 15 runs (26 atoms): 58 to 2,012 s each on 8 vCPUs (AMD EPYC, Intel Xeon).", "relaxation of the lowest candidates by B3LYP-D4 in C-PCM water, in PySCF, 5 runs (26 atoms): 305 to 539 s each on 8 vCPUs (AMD EPYC, Intel Xeon).", "vibrations by B3LYP-D4 in C-PCM water, in PySCF, 13 runs (13 to 26 atoms): 110 to 1,489 s each on 16 vCPUs (AMD EPYC, Intel Xeon).", "def2-TZVPD single points in PySCF, in four functionals in SMD water, and in ωB97M-V also in C-PCM and a vacuum, 18 runs (3 to 26 atoms): 18 to 1,436 s each on 4 vCPUs (AMD EPYC, Intel Xeon).", "search by a learned potential (OrbMol-v2) plus a model of solvation, 3 runs (13 to 14 atoms): 35 to 187 s each on 16 vCPUs (AMD EPYC).", "relaxation of the lowest candidates by B3LYP-D4 in C-PCM water, in PySCF, 5 runs (3 to 14 atoms): 17 to 191 s each on 4 vCPUs (AMD EPYC).", "vibrations by B3LYP-D4 in C-PCM water, in PySCF, 3 runs (3 to 13 atoms): 7 to 184 s each on 4 vCPUs (AMD EPYC, Intel Xeon).", "search by a learned potential (OrbMol-v2) plus a model of solvation, 2 runs (3 to 4 atoms): 10 to 60 s each on 4 vCPUs (AMD EPYC)."]}